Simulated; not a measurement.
{"formula": "KAc5S8", "space_group": "I-4", "property": "electric field gradients and quadrupole couplings", "method": {"name": "r²SCAN+rVV10", "program": "dft", "known_error": "In our tests on 74 crystals, 83 quadrupole couplings of various elements lay typically 10% from the measured ones, and within 25% four times in five, though small ones can be far off."}, "notes": ["The gradients are for atoms at rest. Vzz is the tensor's principal value of largest size. A coupling is the size of eQVzz/h, for the isotope's tabulated quadrupole moment Q (Stone, IAEA, INDC(NDS)-0833, 2021). A site's number counts its element's sites in the structure's order.", "We haven't compared a gradient at Ac1 and Ac2 with measurement, so the known error doesn't cover it.", "The values leave out spin–orbit coupling.", "The remaining notes are on the crystal's structure and ground state.", "The gap in r²SCAN+rVV10 is typically 20 to 30% too narrow, by our tests."], "caution": "Some of these results are doubtful; see the notes after them.", "values": {"sites": {"K": {"Vzz_1e21_V_per_m2": 0.94, "asymmetry": 0.0, "Vzz_axis": "along c", "isotope": "39K", "quadrupole_coupling_size_MHz": 1.37, "highest_NQR_line_MHz": 0.687}, "Ac1": {"Vzz_1e21_V_per_m2": 3.03, "asymmetry": 0.0}, "Ac2": {"Vzz_1e21_V_per_m2": 13.2, "asymmetry": 0.62}, "S1": {"Vzz_1e21_V_per_m2": -2.18, "asymmetry": 0.29, "isotope": "33S", "quadrupole_coupling_size_MHz": 3.66, "highest_NQR_line_MHz": 1.85}, "S2": {"Vzz_1e21_V_per_m2": 1.94, "asymmetry": 0.89, "isotope": "33S", "quadrupole_coupling_size_MHz": 3.26, "highest_NQR_line_MHz": 1.83}}}, "structure": {"cell": {"a": 9.068, "c": 9.002}, "sites": [["K", "2a", 0, 0, 0], ["Ac", "2c", 0, 0.5, 0.25], ["Ac", "8g", 0.1317, 0.2517, 0.6294], ["S", "8g", 0.0757, 0.1798, 0.3097], ["S", "8g", 0.0773, 0.3329, 0.9507]], "relaxed_in": "r²SCAN+rVV10", "starting_structure": "a calculated one from the Alexandria database"}, "ground_state": {"method": "r²SCAN+rVV10", "program": "dft", "energy_above_hull_meV_per_atom": 0, "magnetic_order": "none"}, "notes_on_the_results": {"notes": ["Where the asymmetry is near 1, Vzz's sign and axis say little."]}, "run_times": {"this_property": ["r²SCAN+rVV10 single point with electric field gradients (14 atoms, 96 k-points): 55 s on 4 vCPUs (Intel Xeon)."]}}